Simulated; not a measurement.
{"material": "amorphous As₃₁Ge₂₈Se₂₅Te₁₆", "family": "infrared chalcogenide glasses", "design": {"base": "Ge", "second": "Se", "second_percent": 25, "third": "As", "third_percent": 31, "fourth": "Te", "fourth_percent": 16}, "nominal_atomic_percent": {"As": 31.0, "Ge": 28.0, "Se": 25.0, "Te": 16.0}, "method": "One cell of this glass, which learned potentials quenched from the melt and DFT then relaxed. One cell's values scatter about the glass's. The melts were cooled under a load, which was chosen to bring six trial glasses near their measured densities. So fast a quench leaves more disorder than a real glass has, and the composition may really crystallise or unmix. VASP then calculated the cells in r²SCAN+rVV10 at one k-point, without spin. A cell counts as relaxed if no force is over 0.15 eV/Å. A learned potential proposes how the ions follow a strain or a field, and directions in which it slides are pinned. That can leave one cell's modulus a fifth too high. The moduli are Voigt's averages, an upper bound. Neighbours are counted within 0.4 Å of the sum of their covalent radii but not across four-membered rings, and their means are over the atoms. The mean bond length averages each kind of bond's median. The formation energy is from the elements' crystals and molecules, whose runs had their own cutoff and k-meshes, with no correction. The electrons' responses are plain r²SCAN's. The spectrum is of independent electrons on a finer mesh, with the empty bands raised by HSE06's shift. Tauc's line is fitted where α is 100,000 to 400,000 per cm. The index is at 1550 nm, from that spectrum alone. The index leaves out the defects' absorption, below the Tauc gap or under 0.25 eV in r²SCAN. A nearly gapless cell's index can be a fifth from the others'.", "check_against_measurements": {"summary": "Against measurements on chalcogenide films and glasses, this method's mean error, and its root-mean-square error in a change, were: density 3% low and 4% (32 cases, and 1 with no value); Young's modulus 14% low and 20% (32 cases); index 7% high and 11% (18 cases); dielectric constant κ 4% high and 24% (8 cases, and 2 with no value); Tauc gap 22% low and 29% (27 cases). Over amorphous materials of all sorts, they were 1% high and 2% for 50 bond lengths, and 1% high and 13% for 53 coordination numbers. Between like materials the Tauc gap did no better than predicting no change. There were too few cases to judge dielectric constant κ. No formation energy or thermal conductivity was compared.", "properties": {"density": {"bar": "met", "least_change_taken_as_resolved": "10%"}, "Young's modulus": {"bar": "missed, with an error in a change of 20%, against a bar of 13% and 44% for predicting no change", "least_change_taken_as_resolved": "22%"}, "refractive index": {"bar": "missed, with an error in a change of 11%, against a bar of 3.5% and 22% for predicting no change", "least_change_taken_as_resolved": "13%"}, "mean bond length": {"bar": "missed, with an error in a change of 2.7% among films, against a bar of 2% and 22% for predicting no change", "least_change_taken_as_resolved": "4%"}, "mean coordination number": {"bar": "missed, with an error in a change of 13% (15% among films), against a bar of 10% and 69% for predicting no change", "least_change_taken_as_resolved": "17%"}}, "failed": {"Tauc gap, between like materials": "an error in a change of 29%, against a bar of 9% and 24% for predicting no change"}}, "atoms_in_the_cell": {"As": 32, "Ge": 29, "Se": 26, "Te": 16}, "density_g_per_cm3": 4.851, "youngs_modulus_gpa": 27.567, "mean_coordination": 2.835, "mean_bond_length_angstrom": 2.492, "formation_energy_ev_per_atom": -0.017, "static_dielectric_constant": 15.41, "refractive_index": 3.484, "tauc_gap_ev": 0.845, "bulk_modulus_gpa": 19.502, "shear_modulus_gpa": 10.901, "electronic_dielectric_constant": 10.62, "hse06_gap_between_levels_at_gamma_ev": 1.106, "failures": [], "structure_from_the_learned_potential": {"cubic_cell_side_angstrom": 14.331, "positions_angstrom": {"As": [[13.44, 10.4, 8.132], [13.662, 10.101, 11.737], [4.141, 6.492, 2.962], [2.603, 5.866, 11.03], [11.006, 9.901, 7.972], [3.646, 4.362, 4.975], [1.406, 4.708, 12.921], [1.007, 0.206, 14.224], [2.107, 1.469, 3.371], [3.827, 4.663, 1.209], [7.952, 3.181, 6.134], [6.549, 11.404, 2.734], [8.911, 1.995, 8.097], [8.145, 9.2, 10.329], [7.057, 9.5, 6.328], [11.234, 2.587, 7.608], [11.615, 8.799, 11.312], [10.101, 11.988, 7.011], [4.271, 0.627, 10.815], [6.071, 6.125, 9.906], [14.25, 12.364, 0.414], [12.426, 1.362, 9.39], [10.494, 1.712, 1.615], [8.531, 6.734, 10.029], [3.012, 12.586, 7.405], [8.701, 3.402, 10.093], [4.31, 2.1, 4.369], [3.071, 11.438, 12.133], [14.127, 9.558, 5.905], [13.125, 11.071, 4.174], [10.267, 10.528, 10.261], [1.728, 3.424, 1.84]], "Ge": [[7.342, 9.347, 1.648], [5.095, 2.798, 2.14], [10.485, 8.573, 13.541], [6.265, 3.581, 10.006], [11.488, 4.954, 8.274], [2.385, 13.907, 12.169], [6.82, 10.412, 8.643], [2.995, 8.81, 12.315], [9.446, 1.48, 11.465], [12.134, 12.629, 5.794], [8.853, 7.792, 2.939], [5.623, 8.742, 11.66], [10.247, 1.704, 4.073], [5.484, 10.784, 4.935], [2.143, 1.321, 9.266], [6.267, 13.321, 11.273], [1.789, 11.082, 5.746], [12.503, 3.104, 11.148], [10.036, 6.062, 13.377], [7.862, 5.115, 1.705], [13.868, 8.6, 13.718], [4.008, 4.339, 7.417], [2.027, 4.989, 8.758], [13.566, 0.584, 2.401], [13.598, 5.221, 6.98], [2.854, 0.028, 1.509], [2.079, 11.286, 0.042], [9.03, 10.569, 5.371], [1.43, 4.74, 3.863]], "Se": [[12.634, 2.788, 1.687], [4.825, 0.971, 0.616], [2.121, 0.422, 6.971], [7.269, 12.741, 9.145], [1.374, 7.924, 10.809], [10.743, 14.241, 10.216], [3.458, 9.533, 4.931], [11.008, 2.529, 12.92], [0.78, 12.399, 3.992], [7.214, 6.235, 3.755], [4.985, 2.651, 11.85], [0.378, 2.774, 12.017], [10.346, 8.712, 4.544], [8.659, 12.097, 3.592], [12.882, 12.108, 12.775], [3.444, 12.039, 1.825], [7.474, 2.821, 1.925], [1.799, 8.852, 0.308], [1.759, 6.966, 3.145], [0.907, 13.803, 10.328], [0.378, 3.372, 8.165], [12.159, 9.181, 0.904], [5.363, 2.452, 8.062], [9.947, 3.932, 4.902], [12.179, 5.38, 10.506], [13.566, 12.726, 7.695]], "Te": [[5.596, 11.284, 12.916], [8.702, 10.482, 14.048], [1.191, 6.959, 7.287], [11.368, 13.601, 1.477], [13.256, 4.543, 4.532], [4.873, 13.174, 5.662], [7.333, 6.051, 13.668], [4.963, 8.415, 1.036], [10.389, 5.901, 1.769], [5.561, 6.382, 7.368], [7.983, 0.012, 12.985], [13.581, 6.019, 13.722], [4.457, 9.647, 9.338], [12.588, 0.797, 5.031], [9.39, 6.322, 7.579], [8.105, 0.684, 5.121]]}}, "structure_relaxed_by_dft": {"cubic_cell_side_angstrom": 14.331, "positions_angstrom": {"As": [[13.479, 10.31, 8.166], [13.709, 10.162, 11.715], [4.122, 6.292, 3.011], [2.708, 6.034, 11.589], [11.018, 9.882, 7.978], [3.549, 4.335, 4.947], [1.327, 4.714, 13.172], [1.1, 0.331, 14.157], [2.172, 1.423, 3.417], [3.777, 4.561, 1.176], [7.913, 3.286, 6.166], [6.487, 11.439, 2.791], [8.937, 2.084, 8.101], [8.162, 9.243, 10.312], [7.13, 9.509, 6.341], [11.24, 2.661, 7.554], [11.661, 8.824, 11.313], [10.162, 12.007, 7.056], [4.293, 0.685, 10.719], [6.049, 6.149, 9.91], [14.292, 12.494, 0.324], [12.469, 1.421, 9.283], [10.312, 1.341, 1.67], [8.521, 6.776, 9.987], [2.892, 12.511, 7.415], [8.736, 3.494, 10.12], [4.357, 2.094, 4.332], [3.059, 11.566, 12.017], [14.124, 9.443, 5.922], [13.068, 10.95, 4.209], [10.285, 10.552, 10.257], [1.71, 3.317, 1.835]], "Ge": [[7.353, 9.456, 1.625], [5.126, 2.744, 2.083], [10.479, 8.645, 13.536], [6.301, 3.597, 9.966], [11.511, 5.024, 8.201], [2.497, 13.983, 12.167], [6.838, 10.462, 8.631], [3.171, 8.253, 12.595], [9.529, 1.562, 11.436], [12.227, 12.591, 5.835], [8.83, 7.92, 2.916], [5.603, 8.965, 11.731], [10.142, 1.566, 4.128], [5.479, 10.732, 4.981], [2.032, 1.304, 9.192], [6.312, 13.425, 11.2], [1.773, 10.985, 5.715], [12.571, 3.144, 11.069], [9.908, 6.134, 13.309], [7.783, 5.234, 1.694], [13.916, 8.6, 13.641], [3.905, 4.218, 7.439], [1.912, 4.576, 9.006], [13.542, 0.577, 2.431], [13.652, 5.269, 6.921], [2.88, 14.32, 1.507], [2.063, 11.294, 14.243], [9.04, 10.671, 5.375], [1.339, 4.669, 3.837]], "Se": [[12.31, 2.645, 1.723], [4.936, 0.826, 0.672], [2.039, 0.375, 6.915], [7.385, 12.784, 9.132], [1.466, 7.965, 10.854], [10.773, 14.307, 10.181], [3.488, 9.445, 4.96], [11.143, 2.551, 12.899], [0.784, 12.164, 3.849], [7.236, 6.332, 3.795], [4.943, 2.723, 11.782], [0.527, 2.926, 11.741], [10.367, 8.853, 4.473], [8.574, 12.242, 3.646], [12.799, 12.114, 12.8], [3.427, 11.986, 1.734], [7.494, 2.921, 1.893], [1.763, 8.897, 0.361], [1.794, 6.904, 3.181], [0.9, 13.826, 10.402], [0.277, 3.175, 7.718], [12.198, 9.101, 0.89], [5.542, 2.425, 8.001], [9.894, 3.853, 4.76], [12.221, 5.42, 10.435], [13.654, 12.63, 7.758]], "Te": [[5.541, 11.525, 12.922], [8.789, 10.624, 14.096], [1.42, 6.699, 7.337], [11.494, 13.351, 1.594], [13.166, 4.623, 4.46], [4.842, 13.095, 5.779], [7.175, 6.121, 13.653], [4.971, 8.536, 1.213], [10.312, 5.992, 1.733], [5.43, 6.36, 7.397], [7.978, 0.15, 12.935], [13.529, 6.028, 13.832], [4.49, 9.709, 9.35], [12.578, 0.775, 5.067], [9.382, 6.428, 7.535], [7.928, 0.754, 5.229]]}}, "run_times": ["melt and quench on a learned NEP in LAMMPS, and an anneal on PET-MAD-S 1.6, 6 runs (97 to 103 atoms): 826 to 996 s each on 4 vCPUs (AMD EPYC, Intel Xeon).", "r²SCAN+rVV10 relaxation in VASP, 6 runs (97 to 103 atoms): 341 to 1,069 s each on 16 vCPUs (AMD EPYC, Intel Xeon).", "r²SCAN response to a field in VASP, 4 runs (97 to 103 atoms): 1,188 to 3,078 s each on 16 vCPUs (AMD EPYC, Intel Xeon).", "r²SCAN+rVV10 force constants in VASP, 4 runs (97 to 103 atoms): 431 to 628 s each on 16 vCPUs (AMD EPYC, Intel Xeon).", "r²SCAN+rVV10 elastic constants in VASP, 6 runs (97 to 103 atoms): 643 to 1,294 s each on 16 vCPUs (AMD EPYC, Intel Xeon).", "HSE06 levels in VASP, 4 runs (97 to 103 atoms): 194 to 292 s each on 16 vCPUs (AMD EPYC, Intel Xeon).", "r²SCAN optical spectrum in VASP, 4 runs (97 to 103 atoms): 393 to 753 s each on 16 vCPUs (AMD EPYC, Intel Xeon)."]}